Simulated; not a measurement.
{"formula": "WMoS4", "space_group": "Cmm2", "property": "point defect", "of": {"defect": "W on Mo's site"}, "method": {"name": "r²SCAN+rVV10 supercell at one k-point, searched from several starting structures in PBEsol, corrected for its size, and set against HSE06's band edges", "program": "VASP 6.6.1, with our DFT code for the band edges and the permittivity, and pydefect 0.10.1 for the correction", "known_error": "This sort of defect wasn't checked systematically, but donors' levels deeper than 0.1 eV were 0.4 eV from measured ones on average, and anion vacancies' 0.6 eV; formation energies were 0.5 eV off for Schottky and Frenkel pairs, nearly all in halides, and a like calculation of neutral oxygen vacancies was 0.8 eV off."}, "notes": ["Charges from +2 to −2 were calculated, in a supercell of 48 atoms whose images lie 9.6 Å apart. There, at one mean-value k-point, away from Γ, VASP relaxed twelve defect structures with PBEsol, and then, with r²SCAN+rVV10, the best at each charge that the defect held. A relaxation stops, often at its first step in the second functional, once it is predicted to gain under 4 meV more in the first or 8 meV in the second, and that gain is counted. One that runs out of steps may have up to 50 meV left. The size correction (after Kumagai and Oba) uses a static permittivity of 5.3 to 14.0 by axis.", "Where W has a partly filled d or f shell, its levels are less sure, since r²SCAN misplaces such a shell.", "An electron that might trap itself beside it wasn't sought. Only the nearest neighbours are listed, so longer bonds may be left out."], "caution": "The crystal's structure or ground state is in some doubt; see the notes after the results.", "values": {"host_band_gap_eV": 1.53, "stable_charges": [0], "transition_levels": [], "formation_energy_with_fermi_level_at_valence_band_top_eV": {"0": 0.04}, "formation_energy_with_fermi_level_in_mid_gap_eV": 0.04, "growth_for_these_energies": {"favours_the_defect": "most", "chemical_potentials_from_elements_at_0_K_eV": {"W": 0.0, "Mo": -0.23}, "in_equilibrium_with": ["solid WS₂ from the Materials Project"]}}, "structure": {"cell": {"a": 3.179, "b": 12.644, "c": 5.488}, "sites": [["W", "2a", 0, 0, 0], ["Mo", "2b", 0, 0.5, 0.4978], ["S", "4e", 0, 0.1233, 0.3318], ["S", "4e", 0, 0.3769, 0.833]], "relaxed_in": "r²SCAN+rVV10", "starting_structure": "a calculated one from the Open Quantum Materials Database"}, "ground_state": {"method": "r²SCAN+rVV10", "program": "our DFT code", "energy_above_hull_meV_per_atom": 3, "magnetic_order": "none"}, "notes_on_the_results": {"notes": ["Aligned by the mean electrostatic potential, HSE06's valence-band top lies 0.26 eV below r²SCAN+rVV10's, and its conduction-band bottom 0.19 eV above r²SCAN+rVV10's, whose gap is 1.08 eV with the supercell's settings. These values leave out spin–orbit coupling, which narrows the ground state's gap by 0.05 eV. Unless it is said below, a deep level stays put while those edges move, so its depth changes by that edge's shift.", "The defect is neutral at every Fermi level, with no level in the gap.", "At a charge of 0, it has 6 S at 2.41 Å, where Mo had 6 S at 2.41 Å.", "These energies put the crystal 3 meV per atom above its competing phases of other formulas, which is within the functional's error, so it is taken as level with them, which narrows the chemical potentials' range or fixes them.", "The remaining notes are on the crystal's structure and ground state.", "At its size, the gap in r²SCAN+rVV10 is typically 20 to 40% too narrow, by our tests, and can be under half the real one."]}, "run_times": {"this_property": ["Our DFT code, r²SCAN single point, 2 runs (6 atoms): 5 s (120 k-points) and 9 s (360 k-points) on 4 vCPUs (AMD EPYC).", "Our DFT code, r²SCAN single point with band energies, 4 runs (6 atoms): from 6 s (120 k-points, bands at 35 k-points) to 8 s (162 k-points, bands at 4 k-points) on 4 vCPUs (AMD EPYC), summing to 30 s.", "Our DFT code, HSE06 single point with band energies (6 atoms, 162 k-points, bands at 3 k-points): 60 s on 16 vCPUs (AMD EPYC).", "Our DFT code, r²SCAN DFPT Γ-point phonons, permittivity and Born charges with their ground state (6 atoms, 160 k-points, further k-points of its own for the field's response): 25 s on 16 vCPUs (AMD EPYC).", "pydefect, finite-size charge corrections, 11 runs: 2 to 3 s each on 4 vCPUs (AMD EPYC), summing to 28 s.", "Its runs, timed or not, include those on the perfect crystal, and any on an element, but not those behind its hull of competing phases."]}}